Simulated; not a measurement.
{"material": "amorphous Si₆₅Na₂₂Ba₁₃ oxide", "family": "silicate glasses and oxynitrides", "design": {"base": "Si", "second": "Na", "second_percent": 22, "third": "Ba", "third_percent": 13, "fourth": null, "fourth_percent": 0, "nitrogen": 0}, "nominal_atomic_percent": {"Ba": 5.12, "Na": 8.66, "O": 60.63, "Si": 25.59}, "method": "One cell of this glass, which learned potentials quenched from the melt and DFT then relaxed. One cell's values scatter about the glass's. Springs kept the hot anions from pairing. So fast a quench leaves more disorder than a real glass has, and the composition may really crystallise or unmix. VASP then calculated the cells in r²SCAN+rVV10 at one k-point, without spin. A cell counts as relaxed if no force is over 0.15 eV/Å. A learned potential proposes how the ions follow a strain or a field, and directions in which it slides are pinned. That can leave one cell's modulus a fifth too high. The moduli are Voigt's averages, an upper bound. Neighbours are counted within 1.32 times the cation's usual distance to its three nearest anions, and their means are over the cations. The mean bond length averages each kind of bond's median. The formation energy is from the elements' crystals and molecules, whose runs had their own cutoff and k-meshes, with no correction. The electrons' responses are plain r²SCAN's. The spectrum is of independent electrons on a finer mesh, with the empty bands raised by HSE06's shift. Tauc's line is fitted where α is 30,000 to 200,000 per cm, and no gap is given where it ends well below the cells' lowest transitions. The index is at 633 nm, from ε∞ in a finite field, with that spectrum's dispersion.", "check_against_measurements": {"summary": "Against measurements on dense films and bulk glasses of oxides and oxynitrides, this method's mean error, and its root-mean-square error in a change, were: density 1% low and 5% (45 cases); Young's modulus 18% low and 21% (29 cases); index 1% high and 3% (34 cases); dielectric constant κ 3% low and 37% (76 cases); Tauc gap 13% low and 23% (31 cases, and 1 with no value). Over amorphous materials of all sorts, they were 1% high and 2% for 50 bond lengths, and 1% high and 13% for 53 coordination numbers. No formation energy or thermal conductivity was compared.", "properties": {"density": {"bar": "met", "least_change_taken_as_resolved": "12%"}, "Young's modulus": {"bar": "missed, with an error in a change of 21% (23% among films), against a bar of 11% and 64% for predicting no change", "least_change_taken_as_resolved": "26%"}, "refractive index": {"bar": "missed, with an error in a change of 4.1% among films, against a bar of 3.5% and 19% for predicting no change", "least_change_taken_as_resolved": "7%"}, "dielectric constant κ": {"bar": "missed, with an error in a change of 37% (45% among films), against a bar of 15% and 90% for predicting no change", "least_change_taken_as_resolved": "57%"}, "Tauc gap": {"bar": "missed, with an error in a change of 23%, against a bar of 9% and 39% for predicting no change", "least_change_taken_as_resolved": "26%"}, "mean bond length": {"bar": "missed, with an error in a change of 2.7% among films, against a bar of 2% and 22% for predicting no change", "least_change_taken_as_resolved": "4%"}, "mean coordination number": {"bar": "missed, with an error in a change of 13% (15% among films), against a bar of 10% and 69% for predicting no change", "least_change_taken_as_resolved": "17%"}}}, "atoms_in_the_cell": {"Ba": 5, "Na": 10, "O": 62, "Si": 26}, "density_g_per_cm3": 2.855, "youngs_modulus_gpa": 54.306, "mean_coordination": 4.756, "mean_bond_length_angstrom": 2.074, "formation_energy_ev_per_atom": -2.899, "bulk_modulus_gpa": 29.725, "shear_modulus_gpa": 22.712, "failures": [], "structure_from_the_learned_potential": {"cubic_cell_side_angstrom": 11.7, "positions_angstrom": {"Ba": [[5.015, 11.2, 9.749], [4.555, 9.513, 5.654], [0.999, 3.45, 3.212], [9.713, 0.62, 2.725], [11.205, 6.424, 0.761]], "Na": [[4.243, 7.635, 10.3], [7.281, 0.15, 5.567], [4.74, 2.96, 1.049], [5.059, 5.736, 4.027], [6.702, 5.784, 0.708], [4.189, 1.174, 4.579], [10.99, 2.33, 6.63], [11.065, 6.441, 5.161], [4.881, 8.604, 1.94], [2.863, 11.487, 1.886]], "O": [[9.918, 11.144, 9.681], [8.751, 6.291, 11.274], [5.612, 4.208, 11.185], [0.236, 6.197, 7.476], [1.459, 7.868, 9.11], [6.333, 8.008, 7.576], [9.149, 10.825, 4.73], [8.464, 3.657, 2.967], [5.724, 11.173, 4.047], [5.732, 3.877, 2.91], [4.054, 6.798, 0.72], [8.909, 5.269, 5.012], [7.384, 8.528, 1.901], [0.155, 1.667, 1.426], [10.622, 7.146, 9.628], [1.172, 8.091, 4.435], [1.161, 10.382, 9.159], [0.534, 0.839, 10.509], [10.556, 5.345, 2.954], [7.856, 9.39, 9.196], [8.85, 3.73, 7.072], [8.628, 9.833, 0.001], [5.931, 9.643, 11.694], [1.898, 5.114, 1.357], [4.907, 0.872, 1.891], [3.074, 2.527, 7.108], [1.575, 9.207, 6.792], [4.822, 3.73, 8.579], [8.34, 6.622, 8.524], [6.151, 7.705, 4.069], [9.365, 2.036, 8.877], [0.127, 3.318, 10.997], [3.767, 0.063, 6.522], [7.784, 0.242, 10.275], [8.513, 9.052, 6.644], [0.391, 3.692, 8.229], [0.741, 10.7, 4.694], [11.266, 1.436, 4.56], [1.644, 7.737, 1.733], [7.053, 3.382, 5.161], [7.111, 1.522, 3.312], [6.844, 5.511, 6.703], [3.592, 9.27, 8.573], [2.491, 3.468, 9.669], [7.286, 3.677, 9.189], [10.828, 8.859, 5.698], [7.985, 6.222, 2.755], [2.802, 11.263, 11.18], [2.567, 4.964, 7.503], [0.558, 4.372, 5.625], [9.72, 4.651, 9.416], [3.137, 6.674, 3.247], [9.906, 1.541, 11.404], [6.457, 10.642, 7.323], [3.189, 9.406, 3.269], [8.856, 8.231, 4.146], [0.869, 5.553, 10.017], [5.887, 5.966, 9.175], [2.115, 1.171, 3.961], [1.187, 0.832, 6.525], [2.617, 0.737, 8.851], [7.258, 11.157, 1.806]], "Si": [[9.26, 6.209, 9.797], [9.045, 5.136, 3.362], [0.978, 4.771, 7.072], [2.281, 8.124, 3.227], [2.785, 6.407, 1.58], [0.945, 3.942, 9.769], [9.284, 0.926, 10.047], [6.98, 3.137, 3.503], [7.537, 7.729, 3.321], [2.67, 0.937, 7.224], [6.831, 6.53, 7.983], [11.547, 1.811, 11.598], [7.223, 9.791, 0.893], [0.664, 9.29, 5.448], [6.108, 0.266, 2.716], [8.793, 3.554, 8.691], [3.269, 3.659, 8.23], [2.019, 9.236, 8.395], [7.889, 4.486, 5.998], [1.784, 11.617, 10.03], [0.359, 6.736, 9.004], [9.311, 9.357, 5.263], [5.864, 4.36, 9.665], [0.926, 0.637, 4.879], [8.537, 10.415, 10.201], [7.304, 9.36, 7.646]]}}, "structure_relaxed_by_dft": {"cubic_cell_side_angstrom": 11.535, "positions_angstrom": {"Ba": [[5.081, 11.282, 9.408], [4.351, 9.376, 5.546], [0.963, 3.52, 3.124], [9.525, 0.718, 2.702], [10.27, 7.278, 1.153]], "Na": [[3.699, 8.48, 10.682], [6.96, 0.1, 5.43], [4.418, 3.126, 1.24], [4.919, 5.627, 4.22], [6.238, 6.082, 0.281], [4.168, 1.506, 4.31], [10.955, 2.311, 6.648], [10.8, 6.298, 5.198], [4.793, 8.662, 2.223], [2.65, 11.421, 1.868]], "O": [[9.992, 10.893, 9.578], [8.472, 6.418, 11.129], [5.647, 3.905, 11.138], [0.249, 6.197, 7.52], [1.513, 7.892, 9.051], [6.164, 7.762, 7.587], [8.882, 10.694, 4.628], [8.164, 3.509, 2.902], [5.553, 10.671, 3.695], [5.407, 3.599, 3.38], [4.099, 6.898, 0.787], [8.721, 5.156, 4.877], [7.142, 8.387, 1.759], [0.312, 1.464, 1.483], [10.516, 7.135, 9.681], [0.855, 7.921, 4.167], [1.074, 10.357, 8.731], [0.671, 0.833, 10.355], [10.304, 5.225, 2.763], [7.972, 9.173, 8.885], [8.964, 3.8, 7.08], [8.558, 9.567, 11.462], [5.844, 9.526, 11.266], [2.623, 4.629, 1.49], [4.749, 0.9, 1.804], [2.972, 2.626, 6.969], [1.533, 8.955, 6.512], [4.863, 3.521, 8.485], [8.335, 6.464, 8.356], [6.05, 7.587, 4.056], [9.521, 1.986, 8.769], [0.255, 3.267, 11.007], [3.934, 0.279, 6.29], [7.826, 0.174, 10.015], [8.135, 8.674, 6.27], [0.456, 3.713, 8.246], [0.602, 10.567, 4.53], [11.077, 1.501, 4.537], [1.511, 7.225, 1.613], [7.189, 3.046, 5.278], [6.893, 1.326, 3.366], [6.748, 5.296, 6.654], [3.541, 9.331, 8.213], [2.573, 3.45, 9.633], [7.311, 3.366, 9.101], [10.548, 8.76, 5.642], [7.787, 6.099, 2.603], [2.794, 10.779, 10.829], [2.623, 5.017, 7.513], [0.608, 4.409, 5.625], [9.633, 4.596, 9.535], [3.1, 6.621, 3.277], [9.879, 1.444, 11.312], [6.331, 10.403, 7.204], [2.799, 9.298, 3.014], [8.791, 8.146, 3.799], [0.981, 5.559, 10.043], [5.989, 5.69, 9.207], [2.084, 1.189, 3.855], [1.253, 0.752, 6.397], [2.708, 0.76, 8.66], [7.131, 11.036, 1.568]], "Si": [[9.157, 6.176, 9.736], [8.809, 4.981, 3.225], [1.024, 4.798, 7.084], [2.065, 7.908, 3.046], [2.934, 6.17, 1.587], [1.037, 3.955, 9.79], [9.351, 0.848, 9.906], [6.797, 2.928, 3.654], [7.355, 7.593, 3.183], [2.744, 1.006, 7.028], [6.774, 6.313, 7.946], [11.523, 1.733, 11.504], [7.073, 9.637, 0.712], [0.531, 9.135, 5.245], [5.937, 0.17, 2.543], [8.847, 3.48, 8.677], [3.298, 3.654, 8.171], [1.974, 9.158, 8.108], [7.877, 4.328, 5.994], [1.821, 11.4, 9.744], [0.43, 6.727, 9.056], [9.07, 9.197, 5.064], [5.91, 4.081, 9.621], [0.894, 0.655, 4.765], [8.562, 10.177, 9.953], [7.148, 9.084, 7.466]]}}, "run_times": ["melt and quench on the learned potential PET-MAD-S 1.6 (with VASP's single points, to correct its pressure), 6 runs (97 to 103 atoms): 6,855 to 7,268 s each on 4 vCPUs (AMD EPYC).", "r²SCAN+rVV10 relaxation in VASP, 6 runs (97 to 103 atoms): 733 to 5,007 s each on 16 vCPUs (AMD EPYC, Intel Xeon).", "r²SCAN response to a field in VASP, 4 runs (97 to 103 atoms): 869 to 2,387 s each on 16 vCPUs (AMD EPYC, Intel Xeon).", "r²SCAN response to a field in VASP (again, by damped steps, as the Born charges had missed their sum rule), 2 runs (97 atoms): 1,103 to 3,119 s each on 16 vCPUs (AMD EPYC, Intel Xeon).", "r²SCAN+rVV10 force constants in VASP, 4 runs (97 to 103 atoms): 839 to 1,361 s each on 16 vCPUs (AMD EPYC, Intel Xeon).", "r²SCAN+rVV10 elastic constants in VASP, 5 runs (97 to 103 atoms): 1,803 to 2,323 s each on 16 vCPUs (AMD EPYC, Intel Xeon).", "HSE06 levels in VASP, 4 runs (97 to 103 atoms): 129 to 277 s each on 16 vCPUs (AMD EPYC, Intel Xeon).", "r²SCAN optical spectrum in VASP, 4 runs (97 to 103 atoms): 404 to 1,097 s each on 16 vCPUs (AMD EPYC, Intel Xeon).", "r²SCAN+rVV10 elastic constants in VASP, with no result: 1,615 s on 16 vCPUs (AMD EPYC)."]}